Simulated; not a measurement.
{"formula": "Ti5TaAl4", "space_group": "P4/mmm", "property": "optical response and colour of a metal", "method": {"name": "r²SCAN", "program": "dft", "known_error": "In our tests on 21 metals, its reflectance near 633 nm missed the measured one by 4 percentage points in the median, but by 19 to 28 in copper, TiN and AuAl₂, and in an earlier test by 38 in VN."}, "notes": ["The spectrum is that of independent particles, without local fields or spin–orbit coupling. The free electrons' damping isn't calculated, but taken as 0.1 eV. The transitions between bands are smeared by 0.1 eV, and their lifetimes, which would smooth peaks and dips, are left out.", "A reflectance is a flat surface's at normal incidence, and the colour is that of its mirror reflection in daylight. They and ε are means over polarisations. The film is free-standing and has that mean ε, and the sunlight is AM1.5G. The sphere is far smaller than the wavelength, and a value for a range is a mean over photon energy.", "These are the figures of the magnetic order that is given, and can change much with that order. The plasma energy and colour can be far off if the moments are false.", "The lowest plasmon is taken as the first energy at which ε₁ rises through zero with an ε₂ under 2, or under 5 if that zero is sharp. The strongest peak of energy loss can lie far higher. Over 8 eV ε₁ often grazes zero, so the plasmon can be many eV wide, and another zero could have counted. Its energy hasn't been tested against measurement.", "The remaining notes are on the crystal's structure and ground state.", "r²SCAN can give a metal moments that are too large, or that the real one lacks, and can choose the wrong order."], "caution": "The crystal's structure or ground state is in some doubt; see the notes after the results.", "structure": {"cell": {"a": 3.333, "c": 14.855}, "sites": [["Ti", "1a", 0, 0, 0], ["Ti", "2g", 0, 0, 0.1953], ["Ti", "2g", 0, 0, 0.3973], ["Ta", "1d", 0.5, 0.5, 0.5], ["Al", "2h", 0.5, 0.5, 0.0975], ["Al", "2h", 0.5, 0.5, 0.297]], "relaxed_in": "r²SCAN", "starting_structure": "a calculated one from the Alexandria database"}, "values": {"unscreened_plasma_energy_of_free_electrons_eV": 2.86, "least_unscreened_plasma_energy_over_polarisations_eV": 1.01, "polarisation_of_plasmon_and_onset": "across c", "lowest_plasmon_eV": 17.48, "interband_onset_eV": null, "reflectance_percent": {"450 nm": 53, "550 nm": 57, "633 nm": 57, "650 nm": 58}, "permittivity_at_633_nm": {"ε1": -1.8, "ε2": 24}, "interband_ε2": {"0.5 eV": 39, "0.75 eV": 43, "1 eV": 41, "1.25 eV": 38, "1.5 eV": 32, "2 eV": 23, "3 eV": 13, "5 eV": 8.2}, "plasmonic_quality_−ε1/ε2_at_633_nm": 0.07, "colour_CIELAB": {"L*": 80, "a*": -1, "b*": 3, "C*": 3}, "sunlight_absorbed_by_an_opaque_piece_percent": 42, "daylight_through_a_10_nm_film_percent": 21, "width_of_hyperbolic_range_eV": 0.01, "absorption_of_a_small_sphere_in_water_um2_per_um3": {"400 to 700 nm": 15, "700 to 1350 nm": 4.0}, "mean_interband_ε2_from_800_to_2500_nm": 39}, "ground_state": {"method": "r²SCAN", "program": "dft", "energy_above_hull_meV_per_atom": 89, "magnetic_order": "ferrimagnetic", "kind_of_order_is_decided_in_this_method": false}, "notes_on_the_results": {"notes": ["The free electrons' plasma energy is 2.86 eV (3.4 across c and 1.0 along c). The plasmon is given for light polarised across c, where the crystal conducts best. That polarisation's ε₁ first rises through zero at 0.55 eV, but with an ε₂ of 36 that is too damped to count as a plasmon. The lowest zero that is sharp, or has little loss, is the plasmon at 17.48 eV.", "Up to 8 eV, the mean ε₂ of the transitions between bands has a local peak of 10 at 6.3 eV. For light polarised across c, the ε₂ of the transitions between bands is already over 1 at 0.3 eV, the lowest energy that is looked at, so no onset is given. A clear window, in which it stays under 1 just above the plasmon, is looked for only where the plasmon lies under 5 eV.", "At 633 nm, depending on the polarisation, it reflects 54% across c and 63% along c, a contrast of 9 points.", "The absorption of a small sphere of it in water has no strong, clear peak between 0.5 and 5 eV, but rises to 53 μm² per μm³ by 5 eV. The sphere's plasmon needs ε₁ near −3.5 and a small ε₂.", "From 4.41 eV to 5.71 eV, ε₁ is negative for one polarisation and positive for another, and that is the widest of several such stretches. But to count as hyperbolic it has to be larger in size than ε₂ in both, and no such range is 0.05 eV wide. Within that stretch it comes nearest at 5.20 eV, where ε is 2.0 + 8.7i across c and −1.8 + 7.2i along c.", "The remaining notes are on the crystal's structure and ground state.", "The magnetic order is undecided, since the lowest states are too close to rank with confidence."]}, "run_times": {"this_property": ["r²SCAN single point with independent-particle optics (10 atoms, 512 k-points, 128-point k-mesh for the optics, 124 bands, k·p interpolation between the k-points, spin-polarised): 1.7 min on 4 vCPUs (AMD EPYC)."]}}